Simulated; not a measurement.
{"formula": "Ca2Cu3Ga5", "space_group": "P-4m2", "property": "electric field gradients and quadrupole couplings", "method": {"name": "r²SCAN", "program": "dft", "known_error": "In our tests on 74 crystals, 83 quadrupole couplings of various elements lay typically 10% from the measured ones, and within 25% four times in five, though small ones can be far off."}, "notes": ["The gradients are for atoms at rest. Vzz is the tensor's principal value of largest size. A coupling is the size of eQVzz/h, for the isotope's tabulated quadrupole moment Q (Stone, IAEA, INDC(NDS)-0833, 2021). A site's number counts its element's sites in the structure's order."], "caution": "Some of these results are doubtful; see the notes after them.", "values": {"sites": {"Ca": {"Vzz_1e21_V_per_m2": -0.72, "asymmetry": 0.6, "isotope": "43Ca", "quadrupole_coupling_size_MHz": 0.708, "highest_NQR_line_MHz": 0.146}, "Cu1": {"Vzz_1e21_V_per_m2": 4.65, "asymmetry": 0.0, "Vzz_axis": "along c", "isotope": "63Cu", "quadrupole_coupling_size_MHz": 24.7, "highest_NQR_line_MHz": 12.4}, "Cu2": {"Vzz_1e21_V_per_m2": 1.03, "asymmetry": 0.35, "Vzz_axis": "at right angles to c", "isotope": "63Cu", "quadrupole_coupling_size_MHz": 5.46, "highest_NQR_line_MHz": 2.78}, "Ga1": {"Vzz_1e21_V_per_m2": 2.33, "asymmetry": 0.0, "isotope": "69Ga", "quadrupole_coupling_size_MHz": 9.64, "highest_NQR_line_MHz": 4.82}, "Ga2": {"Vzz_1e21_V_per_m2": -5.66, "asymmetry": 0.0, "isotope": "69Ga", "quadrupole_coupling_size_MHz": 23.4, "highest_NQR_line_MHz": 11.7}, "Ga3": {"Vzz_1e21_V_per_m2": -5.2, "asymmetry": 0.0, "isotope": "69Ga", "quadrupole_coupling_size_MHz": 21.5, "highest_NQR_line_MHz": 10.8}, "Ga4": {"Vzz_1e21_V_per_m2": -3.26, "asymmetry": 0.1, "isotope": "69Ga", "quadrupole_coupling_size_MHz": 13.5, "highest_NQR_line_MHz": 6.75}}}, "structure": {"cell": {"a": 4.249, "c": 10.065}, "sites": [["Ca", "2g", 0, 0.5, 0.2367], ["Cu", "1a", 0, 0, 0], ["Cu", "2g", 0, 0.5, 0.8883], ["Ga", "1b", 0.5, 0.5, 0], ["Ga", "1c", 0.5, 0.5, 0.5], ["Ga", "1d", 0, 0, 0.5], ["Ga", "2g", 0, 0.5, 0.6539]], "relaxed_in": "r²SCAN", "starting_structure": "a calculated one from the Alexandria database"}, "ground_state": {"method": "r²SCAN", "program": "dft", "energy_above_hull_meV_per_atom": 75, "magnetic_order": "none"}, "notes_on_the_results": {"notes": ["At Cu2, a coarser mesh of k-points changes the gradient by 7%.", "By Löwdin's projections, Cu1's d orbitals hold 9.78 electrons, and dxy + dx²−y² − (dxz + dyz)/2 − dz² is −0.03, with z along the axis of Vzz; Cu2's d orbitals hold 9.73 electrons, and dxy + dx²−y² − (dxz + dyz)/2 − dz² is −0.05, with z along the axis of Vzz. These counts move charge from anions to cations, so they compare only between sites with like neighbours, and to about 0.03 electron. A positive imbalance makes Vzz more positive, but uneven p orbitals, which aren't counted, often outweigh it.", "At Ca, Ga1, Ga2, Ga3 and Ga4, a coarser mesh of k-points may change the gradient by up to a quarter, or by 0.04 × 10²¹ V/m² where it is small."]}, "run_times": {"this_property": ["r²SCAN single point with electric field gradients (10 atoms, 2,250 k-points): 48 s on 16 vCPUs (Intel Xeon).", "r²SCAN single point with electric field gradients (10 atoms, 1,024 k-points): 88 s on 4 vCPUs (Intel Xeon).", "r²SCAN single point (10 atoms, 486 k-points): 64 s on 4 vCPUs (Intel Xeon).", "Together these used 23 vCPU-minutes."]}}